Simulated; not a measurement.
{"formula": "Lu3BC3", "space_group": "Cmcm", "property": "optical response and colour of a metal", "method": {"name": "r²SCAN", "program": "dft", "known_error": "In our tests on 21 metals, its reflectance near 633 nm missed the measured one by 4 percentage points in the median, but by 19 to 28 in copper, TiN and AuAl₂, and in an earlier test by 38 in VN."}, "notes": ["The spectrum is that of independent particles, without local fields or spin–orbit coupling. The free electrons' damping isn't calculated, but taken as 0.1 eV. The transitions between bands are smeared by 0.1 eV, and their lifetimes, which would smooth peaks and dips, are left out.", "A reflectance is a flat surface's at normal incidence, and the colour is that of its mirror reflection in daylight. They and ε are means over polarisations. The film is free-standing and has that mean ε, and the sunlight is AM1.5G. The sphere is far smaller than the wavelength, and a value for a range is a mean over photon energy. The dip is the lowest clear local minimum from 390 to 750 nm, and its place is only rough.", "The lowest plasmon is taken as the first energy at which ε₁ rises through zero with an ε₂ under 2, or under 5 if that zero is sharp. The strongest peak of energy loss can lie far higher. Over 8 eV ε₁ often grazes zero, so the plasmon can be many eV wide, and another zero could have counted. Its energy hasn't been tested against measurement."], "structure": {"cell": {"a": 4.957, "b": 4.982, "c": 15.668}, "sites": [["Lu", "4c", 0, 0.0791, 0.25], ["Lu", "8f", 0, 0.4257, 0.6046], ["B", "4a", 0, 0, 0], ["C", "4c", 0, 0.5852, 0.25], ["C", "8f", 0, 0.0838, 0.0888]], "relaxed_in": "r²SCAN", "starting_structure": "a calculated one from the Materials Project"}, "values": {"unscreened_plasma_energy_of_free_electrons_eV": 2.08, "polarisation_of_plasmon_and_onset": "none, as they are those of the mean ε", "lowest_plasmon_eV": 17.24, "interband_onset_eV": null, "reflectance_percent": {"450 nm": 29, "550 nm": 32, "633 nm": 37, "650 nm": 37}, "permittivity_at_633_nm": {"ε1": 5.1, "ε2": 10}, "dip_in_reflectance": {"wavelength_nm": 420, "reflectance_percent": 28}, "interband_ε2": {"0.5 eV": 6.1, "0.75 eV": 5.2, "1 eV": 6.6, "1.25 eV": 9.6, "1.5 eV": 12, "2 eV": 9.6, "3 eV": 6.8, "5 eV": 6.7}, "colour_CIELAB": {"L*": 64, "a*": 2, "b*": 5, "C*": 5}, "sunlight_absorbed_by_an_opaque_piece_percent": 65, "daylight_through_a_10_nm_film_percent": 46, "width_of_hyperbolic_range_eV": 0.0, "absorption_of_a_small_sphere_in_water_um2_per_um3": {"400 to 700 nm": 13, "700 to 1350 nm": 5.2}, "mean_interband_ε2_from_800_to_2500_nm": 7.7}, "ground_state": {"method": "r²SCAN", "program": "dft", "energy_above_hull_meV_per_atom": 0, "magnetic_order": "none"}, "notes_on_the_results": {"notes": ["The mean ε₁ first rises through zero at 0.55 eV, but with an ε₂ of 8.0 that is too damped to count as a plasmon. The lowest zero that is sharp, or has little loss, is the plasmon at 17.24 eV.", "Up to 8 eV, the mean ε₂ of the transitions between bands has local peaks of 12 at 1.6 eV and 8.5 at 3.8 eV. It is already over 1 at 0.3 eV, the lowest energy that is looked at, so no onset is given. A clear window, in which it stays under 1 just above the plasmon, is looked for only where the plasmon lies under 5 eV.", "At 633 nm, by axis, ε is 6.1 + 7.7i along a, 6.9 + 7.9i along b and 2.5 + 15i along c. Depending on the polarisation, it reflects 31% along a, 32% along b and 46% along c, a contrast of 15 points.", "Between 0.5 and 5 eV, a small sphere of it in water absorbs with its most prominent peak at 2.79 eV, where its cross-section for each volume is 16 μm² per μm³ and ε is 3.6 + 5.9i for the polarisation that absorbs most. By 5 eV that cross-section has risen further, to 37. The sphere's plasmon needs ε₁ near −3.5 and a small ε₂.", "From 4.42 eV to 6.26 eV, ε₁ is negative for one polarisation and positive for another, and that is the widest of several such stretches. But to count as hyperbolic it has to be larger in size than ε₂ in both, and no such range is 0.05 eV wide. Within that stretch it comes nearest at 5.36 eV, where ε is 5.6 + 7.0i along a, 4.6 + 7.2i along b and −2.3 + 6.3i along c."]}, "run_times": {"this_property": ["r²SCAN single point with independent-particle optics (14 atoms, 288 k-points, 91 empty bands): 46 min on 4 vCPUs (AMD EPYC)."]}}